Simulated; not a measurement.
{"series": "Ir(CH3C(O)CHC(CH2)O)(acac)2* (acac is acetylacetonate, C5H7O2), on the clean faces of conductors", "what_changes": "the face", "about": "These values are gathered from the members' own records, and the series may have further members that aren't given here. A pair of members is compared in the methods that have both. The methods disagree on it if two put it in opposite orders, each by more than any stated margin, and it's otherwise too close to tell if one is within that margin. Signs are counted likewise. A percentage is null where the mean size is within the margin. Agreement between methods doesn't show that they're right.", "quantities": [{"quantity": "the energy of Ir(solid) + 15 CH4(g) + 6 H2O(g) → Ir(CH3C(O)CHC(CH2)O)(acac)2* + 26 H2(g), in eV", "methods_and_checks": ["Plane-wave PAW DFT. rev-vdW-DF2 made the structures and vibrations, from starts that learned potentials proposed, and r²SCAN+rVV10, optB88-vdW and RPBE are single points on those structures. optB88-vdW is close kin to rev-vdW-DF2, so their agreement shows little, and RPBE has no dispersion, so it binds large fragments too weakly. A star marks what is adsorbed. Each fragment is alone in its cell on a clean face, where a film that grows is crowded and rough. Energies are electronic, with no zero-point energy unless they say so. Against 9 binding energies of H, O and small molecules on Ru, Rh and Ir, derived from measurements, the mean absolute error was 0.33 eV (29% of the mean size) in rev-vdW-DF2, 0.49 (43%) in r²SCAN+rVV10, 0.33 (29%) in optB88-vdW and 0.29 (25%) in RPBE. In rev-vdW-DF2, all of them were too strong. RPBE's error is mostly that of NH₃ and two alkanes, which it binds too weakly or not at all. In rev-vdW-DF2, 7 differences between them of over 0.2 eV (0.61 on average) were 25% off, and 100% had the right sign. So rev-vdW-DF2 missed our pass mark (0.2 eV and 25%, with differences under 50% off and 85% right in sign). Trends between faces are barely tested. No measured case had a halogen, a precursor or a large ligand, or was on Mo or a compound. In all 26 whole reactions that were checked against tabulated enthalpies (of metal halides, carbonyls and RuO₄), all four methods put the way from the gaseous precursor to the film too far uphill, by a mean 1.6 to 1.9 eV a molecule (47% to 57% of the mean size). Their spread doesn't show this error, and how it's shared among the steps is unknown."], "members": [{"member": "Ir(100)", "rev-vdW-DF2": 12.79, "r²SCAN+rVV10": 13.73, "optB88-vdW": 12.36, "RPBE": 20.66}, {"member": "IrAl(110)", "rev-vdW-DF2": 14.91, "r²SCAN+rVV10": 16.35, "optB88-vdW": 14.39, "RPBE": 22.34}, {"member": "IrSi(011)", "rev-vdW-DF2": 13.73, "r²SCAN+rVV10": 15.08, "optB88-vdW": 12.91, "RPBE": 19.9}], "agreement": {"margin": 0.05, "all methods but RPBE": {"on_each_member's_sign": {"agree": 3, "disagree": 0}, "on_each_pair's_order": {"agree": 3, "disagree": 0}}, "all methods": {"on_each_member's_sign": {"agree": 3, "disagree": 0}, "on_each_pair's_order": {"agree": 2, "disagree": 1}}, "r²SCAN+rVV10 against rev-vdW-DF2": {"on_each_member's_sign": {"agree": 3, "disagree": 0}, "on_each_pair's_order": {"agree": 3, "disagree": 0}, "mean_difference": 1.24, "mean_absolute_difference_as_percent_of_the_mean_size": 9.0, "mean_absolute_difference_in_changes_between_members_as_percent_of_their_mean_size": 23.6}, "optB88-vdW against rev-vdW-DF2": {"on_each_member's_sign": {"agree": 3, "disagree": 0}, "on_each_pair's_order": {"agree": 3, "disagree": 0}, "mean_difference": -0.59, "mean_absolute_difference_as_percent_of_the_mean_size": 4.3, "mean_absolute_difference_in_changes_between_members_as_percent_of_their_mean_size": 18.4}, "RPBE against rev-vdW-DF2": {"on_each_member's_sign": {"agree": 3, "disagree": 0}, "on_each_pair's_order": {"agree": 2, "disagree": 1}, "mean_difference": 7.16, "mean_absolute_difference_as_percent_of_the_mean_size": 51.8, "mean_absolute_difference_in_changes_between_members_as_percent_of_their_mean_size": 80.2}}}]}